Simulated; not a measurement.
{"formula": "Ba5Nb4O15", "space_group": "P-3m1", "property": "a calculation that gave no result", "of": {"calculation": "a search for hops in a learned potential", "settings": {"ion": "Ba", "by": "interstitial"}}, "method": {"name": "a search for hops in a learned potential, for the crystal as relaxed in r²SCAN", "program": "UPET 0.3.1, and the DFT code"}, "notes": ["The remaining notes are on the crystal's structure and ground state.", "In a wide-gap oxide of Ti, V, Nb, Ta, Mo or W, the gap in r²SCAN is typically 0 to 15% below the measured edge of absorption, by our tests."], "structure": {"cell": {"a": 5.812, "c": 11.82}, "sites": [["Ba", "1a", 0, 0, 0], ["Ba", "2d", "1/3", "2/3", 0.2084], ["Ba", "2d", "1/3", "2/3", 0.5708], ["Nb", "2c", 0, 0, 0.3169], ["Nb", "2d", "1/3", "2/3", 0.8949], ["O", "3e", 0.5, 0, 0], ["O", "6i", 0.1634, 0.8366, 0.387], ["O", "6i", 0.1697, 0.8303, 0.8082]], "relaxed_in": "r²SCAN", "starting_structure": "a measured one from the Crystallography Open Database"}, "ground_state": {"method": "r²SCAN", "program": "dft", "energy_above_hull_meV_per_atom": 0, "magnetic_order": "none"}, "notes_on_the_results": {"notes": ["No barrier is given for interstitial Ba, since the search in the learned potential failed to reach the saddle of a hop that may decide the barrier, and a second search, in PET-OMat, gave no sound path either. So DFT had no sound path to calculate. The search ran in the learned potential PET-MAD, in a supercell of 72 atoms that repeats every 10.1 Å, with the crystal's lattice held. The interstitial and its saddles were then relaxed again in a cell of 216 atoms (15.5 Å), whose energies are given. The potential has no notion of charge. The interstitial is at (0.00, 0.36, 0.50), with 6 O at 2.36 to 2.70 Å and 2 Nb at 3.27 Å. Energies are counted from the interstitial's lowest form. The lowest hops are one in which 2 atoms move together, by 2.04 and 2.03 Å, with its saddle at 0.50 eV; one of 2.12 Å along a, at 0.68 eV. Of 4 candidate hops, 2 were followed to a saddle. As the potential relaxes them, without DFT, the hops that it followed to a saddle cross the crystal in the ab plane at 0.68 eV, which is at best an upper limit. That figure doesn't count as a value. Halfway along, and roughly relaxed by the potential in the smaller cell, one hop whose saddle wasn't reached lies at 0.67 eV. The search broke down there, so that is no result. The search was then repeated with PET-OMat as the potential. As the potential relaxes them, without DFT, the hops that it followed to a saddle cross the crystal in the ab plane at 0.90 eV, which is at best an upper limit. That figure doesn't count as a value. Halfway along, and roughly relaxed by the potential in the smaller cell, one hop whose saddle wasn't reached lies at 0.76 eV. The search broke down there, so that is no result. Every barrier, place, length and energy here, but the perfect crystal's, comes from structures that the learned potential relaxed and DFT didn't. Fixed settings of the search for hops, unless a run says otherwise: BFGS relaxes the defect's forms to 0.015 eV/Å or for 150 steps, whichever comes first. A band starts with 5 to 9 images between its ends, and has springs of 1 eV/Å² and the improved tangent. FIRE moves it to 0.3 eV/Å or for 25 steps, and then, with its top image climbing and looser limits for the others, to 0.04 eV/Å or for 80 steps. A band that passes a resting place is split there. A top image that hasn't settled is then moved on its own, by BFGS. A hop is given up if its ends relax to other places, if over 0.12 eV/Å is left on its top image, or if an atom jumps over 2.2 Å between images. In a larger cell BFGS relaxes each form and saddle to 0.01 eV/Å or for 110 steps, with a saddle kept from moving along its band. Any band still running 120 minutes into the search is stopped, and so is any relaxation at 180 minutes. Within one search, any second potential only recalculates the energies, with no atom moved, and its figures aren't given here."]}, "run_times": {"this_calculation": ["The learned potential PET-MAD, relaxations and nudged elastic bands for an interstitial's hops (73 atoms, at least 2 paths, minima and saddles relaxed again with 217 atoms): 9.3 min on 16 vCPUs (AMD EPYC).", "The learned potential PET-OMat, relaxations and nudged elastic bands for an interstitial's hops (73 atoms, at least 2 paths, minima and saddles relaxed again with 217 atoms): 5.5 min on 16 vCPUs (AMD EPYC).", "Together these used 4.0 vCPU-hours."]}}